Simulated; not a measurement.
{"material": "amorphous SiO₂/largely crystalline HfO₂ with an oxide layer of 50% Mo and 50% Ta", "family": "dipole layers between amorphous silica and largely crystalline hafnia", "design": {"dopant": "Mo", "codopant": "Ta", "share": 50}, "added_cations_1e14_per_cm2": {"Mo": 3.63, "Ta": 3.63}, "method": "Learned potentials made this structure. NEP89 quenched the two films, and PET-MAD relaxed them, and then, with every mass set to 25 u, melted the middle of the stack at 5000 K, held it at 3200 K for 4.5 ps, cooled it to 1400 K in 9 ps and then to 100 K, and relaxed it. r²SCAN at 500 eV (PAW, Γ point, dipole correction) then relaxed it for up to 12 steps, towards 0.12 eV/Å. Atoms tagged 0 stayed where the potentials put them, and those tagged 2 moved as one body. The undoped stacks' and crystalline oxides' values were calculated beforehand in the DFT code, with the same PAW files. A threshold shift is the vacuum step of a blank, which is the same stack with a layer of HfO₂, less this stack's.", "check_against_measurements": "This method missed its check: for six elements, differences between mean shifts were 0.32 V off, where 0.25 was allowed and predicting no change gives 0.44. That supports a large change's direction, and not its size. The other quantities are unchecked. No measured shift was compared for Mo.", "limits": "There is no silicon channel, gate metal or fixed charge, and the layer was put at the interface by hand. The potentials have no explicit long-range electrostatics. PET-MAD's energies favour large dipoles more than r²SCAN's do, so it probably exaggerates differences between layers. The slab's free faces can set its gap. The melt's height is fixed by an assumed volume for each oxide, which the added thickness mostly repeats.", "note": "This is one small glass. Its step scatters from glass to glass by 0.6 to 1.2 V, depending on the layer, so only the mean of many is a prediction. A state's shares are as the DFT code divides it among the atoms, and another division would give other shares.", "zero_of_the_shifts": "The blank only adds HfO₂ to HfO₂, which should shift nothing, yet its vacuum step lies 0.26 ± 0.05 V from that of the stack with no layer, for an unknown cause. So the zero of these shifts is unsure by about that much, and those from the blank were mostly more negative than the measured ones.", "threshold_shift_of_all_cells_V": {"mean": -0.344, "standard_error": 0.074, "cells": 125, "mean_from_the_stack_with_no_layer": -0.078}, "r2SCAN": {"vacuum_step_hafnia_less_silica_eV": -0.863, "slab_gap_eV": 2.826, "highest_filled_state_shares": {"Si": 0.0, "O": 0.94, "Hf": 0.03, "Ta": 0.02, "Mo": 0.01}, "lowest_empty_state_shares": {"Si": 0.0, "O": 0.38, "Hf": 0.02, "Ta": 0.04, "Mo": 0.55}, "threshold_shift_V": -1.07, "largest_force_left_eV_per_angstrom": 1.115, "dopants": {"Mo": {"effective_coordination_number": 3.59, "oxygen_bond_angstrom": 1.764, "share_of_its_oxygens_on_Si": 0.2, "share_of_its_oxygens_on_Hf": 0.13}, "Ta": {"effective_coordination_number": 5.02, "oxygen_bond_angstrom": 1.939, "share_of_its_oxygens_on_Si": 0.06, "share_of_its_oxygens_on_Hf": 0.67}}, "Si_O_Si_bridges": 46, "oxygens_on_one_Si": 4, "O_O_bonds": 0}, "structure_from_the_learned_potentials": {"cell_angstrom": [10.5, 10.5, 30.0], "elements": "Si O O O O Si Si O O O Si O Si O O Si Si O Si Si O O O O O O O Si O O Si O O O O O O O Si O Si Si O O Si O Si O O O O Si O O O O Si O O O Si O O Si O O Si O O Si Si Si O Hf Hf O O O O O O O O Hf O Hf O O O O O Hf O Hf O Hf O O O O O Hf Hf O O Hf Hf O O O O O Hf Hf O O O O Hf Hf O O O O Hf Hf O O O O Hf Hf O O Hf Hf O Hf Hf O O O Hf O O O O O Ta Ta O O O O O O Ta O Ta O Mo O Mo Mo O O Mo O O O O O O O", "tags": "000001011011011100101010101100101100001101100101011011011110000110100100221222121111112221212121122121112212111222111122122112111222222112212211111111111111111111111111111111", "positions_angstrom": [[2.89, 8.423, 5.652], [7.888, 6.806, 6.0], [8.286, 2.009, 6.979], [9.665, 8.575, 5.504], [4.387, 8.602, 5.077], [9.212, 1.681, 12.308], [6.776, 9.222, 8.534], [4.111, 3.275, 9.723], [0.132, 4.904, 12.531], [8.072, 8.752, 7.67], [10.348, 9.627, 12.159], [0.116, 6.092, 10.198], [1.938, 3.24, 6.719], [7.249, 10.443, 9.478], [8.269, 5.878, 12.908], [9.064, 5.728, 9.776], [1.843, 8.073, 8.193], [3.144, 2.26, 6.24], [8.078, 7.513, 13.07], [1.388, 6.0, 6.194], [6.308, 2.19, 10.356], [4.971, 0.527, 5.487], [1.269, 8.851, 12.308], [1.742, 9.541, 5.295], [8.709, 4.466, 10.745], [8.966, 5.626, 8.189], [8.01, 6.851, 10.234], [9.049, 4.564, 12.356], [0.643, 9.047, 7.652], [0.4, 2.81, 6.415], [0.331, 1.112, 9.991], [2.182, 4.626, 5.956], [3.753, 8.251, 12.038], [0.728, 3.594, 15.776], [7.006, 9.18, 5.242], [5.868, 2.868, 5.931], [1.496, 6.551, 7.726], [10.315, 5.756, 5.897], [2.275, 8.047, 11.374], [6.01, 8.185, 9.544], [8.16, 8.385, 6.076], [6.754, 0.728, 10.805], [7.878, 0.847, 11.931], [10.125, 0.452, 6.024], [8.85, 5.644, 6.565], [1.925, 1.536, 10.032], [0.329, 9.528, 6.114], [2.149, 8.236, 9.782], [4.987, 1.571, 7.991], [10.037, 2.126, 10.978], [2.231, 6.401, 11.71], [9.874, 1.693, 6.996], [10.454, 10.135, 10.588], [5.463, 0.004, 11.445], [2.157, 7.042, 5.217], [6.778, 7.968, 12.178], [6.529, 7.251, 10.738], [1.878, 4.05, 10.796], [9.272, 8.473, 12.53], [5.635, 9.435, 7.407], [4.702, 1.822, 6.398], [6.578, 3.609, 8.293], [3.113, 8.473, 7.269], [1.042, 5.304, 11.281], [8.805, 3.093, 13.02], [1.97, 3.516, 8.304], [2.513, 3.035, 9.727], [10.328, 1.296, 8.481], [8.047, 4.34, 6.101], [5.479, 2.691, 9.081], [7.188, 3.207, 6.823], [5.518, 9.542, 5.794], [3.521, 2.141, 23.095], [0.02, 0.67, 24.488], [2.062, 7.19, 19.367], [7.016, 2.14, 23.1], [5.265, 4.628, 24.865], [5.271, 7.069, 24.916], [5.079, 0.789, 20.68], [5.272, 9.877, 24.862], [7.295, 4.523, 15.855], [3.704, 8.664, 19.251], [8.743, 3.408, 21.267], [3.446, 9.944, 20.829], [10.034, 10.349, 16.332], [0.071, 5.02, 20.802], [0.017, 4.668, 22.908], [0.015, 7.392, 23.103], [0.026, 9.919, 22.904], [8.763, 0.726, 20.868], [1.773, 9.874, 24.859], [5.352, 7.501, 18.57], [3.518, 4.669, 22.91], [3.561, 4.623, 20.758], [0.018, 2.143, 23.102], [7.189, 4.716, 20.7], [1.719, 8.622, 21.018], [3.518, 7.389, 23.106], [8.766, 4.628, 24.864], [3.693, 3.029, 19.525], [7.023, 7.388, 23.097], [1.717, 2.196, 19.65], [8.573, 7.483, 19.672], [8.714, 7.524, 17.43], [1.772, 1.816, 24.912], [3.521, 0.67, 24.487], [0.574, 1.707, 16.693], [8.764, 7.072, 24.923], [8.691, 8.726, 21.271], [0.027, 6.627, 19.43], [4.256, 8.354, 16.887], [3.524, 9.914, 22.905], [7.019, 5.922, 24.492], [8.767, 3.258, 23.39], [5.389, 3.91, 21.256], [4.913, 0.438, 17.452], [6.73, 6.387, 19.672], [2.141, 0.282, 16.273], [7.017, 0.672, 24.491], [8.768, 8.508, 23.388], [1.751, 5.799, 17.505], [1.766, 4.624, 24.864], [8.772, 9.881, 24.856], [5.249, 8.867, 21.35], [8.886, 2.28, 19.484], [1.768, 8.505, 23.388], [1.916, 5.916, 20.931], [1.662, 0.684, 21.071], [2.064, 5.72, 14.641], [5.266, 1.821, 24.918], [5.268, 3.26, 23.39], [5.271, 8.506, 23.389], [1.762, 7.066, 24.918], [7.019, 9.918, 22.907], [0.014, 5.92, 24.494], [6.877, 10.161, 20.725], [1.842, 3.49, 21.285], [1.769, 3.258, 23.388], [3.516, 5.92, 24.495], [6.927, 1.308, 19.209], [8.766, 1.821, 24.917], [7.02, 4.666, 22.909], [10.442, 10.105, 20.68], [1.924, 2.498, 17.719], [5.399, 6.096, 11.072], [6.277, 6.623, 17.011], [8.781, 5.976, 21.077], [1.588, 8.791, 18.013], [7.877, 6.446, 16.092], [4.999, 1.658, 18.868], [0.082, 1.048, 18.969], [9.55, 5.549, 15.803], [0.476, 7.536, 15.891], [0.072, 3.56, 19.46], [6.971, 1.838, 15.624], [7.687, 3.869, 18.943], [3.282, 9.835, 17.415], [3.936, 6.128, 19.386], [10.352, 8.745, 17.132], [3.136, 0.594, 19.068], [4.409, 9.919, 12.853], [4.031, 4.212, 12.69], [7.27, 3.001, 16.796], [0.974, 5.432, 15.944], [10.114, 0.503, 13.031], [5.003, 6.367, 13.912], [4.207, 5.868, 12.532], [5.185, 9.789, 14.328], [9.781, 9.082, 19.047], [7.769, 7.668, 14.636], [8.998, 2.403, 17.28], [6.839, 8.855, 19.19], [3.135, 0.499, 13.03], [5.629, 3.038, 17.633]]}, "structure_after_r2SCAN": {"cell_angstrom": [10.5, 10.5, 30.0], "elements": "Si O O O O Si Si O O O Si O Si O O Si Si O Si Si O O O O O O O Si O O Si O O O O O O O Si O Si Si O O Si O Si O O O O Si O O O O Si O O O Si O O Si O O Si O O Si Si Si O Hf Hf O O O O O O O O Hf O Hf O O O O O Hf O Hf O Hf O O O O O Hf Hf O O Hf Hf O O O O O Hf Hf O O O O Hf Hf O O O O Hf Hf O O O O Hf Hf O O Hf Hf O Hf Hf O O O Hf O O O O O Ta Ta O O O O O O Ta O Ta O Mo O Mo Mo O O Mo O O O O O O O", "tags": "000001011011011100101010101100101100001101100101011011011110000110100100221222121111112221212121122121112212111222111122122112111222222112212211111111111111111111111111111111", "positions_angstrom": [[2.89, 8.423, 5.652], [7.888, 6.806, 6.0], [8.286, 2.009, 6.979], [9.665, 8.575, 5.504], [4.387, 8.602, 5.077], [9.363, 1.656, 12.286], [6.776, 9.222, 8.534], [4.132, 3.324, 9.682], [0.272, 4.974, 12.522], [8.072, 8.752, 7.67], [10.478, 9.568, 12.038], [0.14, 6.098, 10.155], [1.938, 3.24, 6.719], [7.251, 10.495, 9.419], [8.406, 5.858, 12.886], [9.086, 5.703, 9.786], [1.843, 8.073, 8.193], [3.144, 2.26, 6.24], [8.279, 7.493, 13.006], [1.388, 6.0, 6.194], [6.287, 2.193, 10.366], [4.971, 0.527, 5.487], [1.395, 8.813, 12.236], [1.742, 9.541, 5.295], [8.836, 4.407, 10.747], [8.966, 5.626, 8.189], [7.969, 6.752, 10.242], [9.202, 4.55, 12.353], [0.643, 9.047, 7.652], [0.4, 2.81, 6.415], [0.437, 1.09, 9.947], [2.182, 4.626, 5.956], [3.849, 8.239, 12.107], [1.764, 3.785, 15.316], [7.006, 9.18, 5.242], [5.868, 2.868, 5.931], [1.496, 6.551, 7.726], [10.315, 5.756, 5.897], [2.424, 7.993, 11.327], [6.069, 8.226, 9.603], [8.16, 8.385, 6.076], [6.825, 0.752, 10.788], [7.997, 0.909, 11.851], [10.125, 0.452, 6.024], [8.85, 5.644, 6.565], [2.031, 1.499, 9.944], [0.329, 9.528, 6.114], [2.271, 8.297, 9.739], [4.987, 1.571, 7.991], [10.201, 2.099, 10.97], [2.364, 6.363, 11.474], [9.874, 1.693, 6.996], [10.581, 10.102, 10.485], [5.6, -0.01, 11.503], [2.157, 7.042, 5.217], [6.917, 7.969, 12.228], [6.525, 7.238, 10.804], [1.875, 3.999, 10.782], [9.417, 8.384, 12.258], [5.635, 9.435, 7.407], [4.702, 1.822, 6.398], [6.578, 3.609, 8.293], [3.113, 8.473, 7.269], [1.127, 5.33, 11.21], [9.02, 3.073, 13.024], [1.97, 3.516, 8.304], [2.55, 3.033, 9.714], [10.328, 1.296, 8.481], [8.047, 4.34, 6.101], [5.487, 2.697, 9.083], [7.188, 3.207, 6.823], [5.518, 9.542, 5.794], [4.79, 2.763, 22.998], [1.289, 1.293, 24.391], [3.278, 7.901, 19.518], [8.285, 2.763, 23.002], [6.534, 5.25, 24.768], [6.54, 7.691, 24.818], [6.346, 1.423, 20.562], [6.541, 10.5, 24.764], [8.405, 4.962, 15.814], [4.918, 9.333, 19.226], [10.021, 4.029, 21.156], [4.721, 10.662, 20.763], [11.293, 10.68, 16.243], [1.345, 5.571, 20.706], [1.286, 5.291, 22.81], [1.284, 8.014, 23.005], [1.294, 10.542, 22.806], [9.992, 1.344, 20.749], [3.042, 10.497, 24.762], [6.6, 8.143, 18.683], [4.787, 5.291, 22.812], [4.796, 5.222, 20.679], [1.287, 2.765, 23.004], [8.45, 5.325, 20.633], [2.975, 9.274, 21.013], [4.787, 8.012, 23.008], [10.035, 5.25, 24.766], [4.894, 3.643, 19.387], [8.292, 8.01, 22.999], [2.942, 2.811, 19.471], [9.88, 8.075, 19.579], [9.938, 7.982, 17.328], [3.041, 2.439, 24.814], [4.79, 1.293, 24.389], [1.76, 2.078, 16.571], [10.033, 7.695, 24.825], [9.969, 9.349, 21.154], [1.389, 7.111, 19.25], [5.724, 8.948, 16.948], [4.793, 10.537, 22.807], [8.288, 6.544, 24.395], [10.036, 3.88, 23.293], [6.636, 4.516, 21.13], [6.146, 1.062, 17.31], [7.981, 7.036, 19.73], [3.39, 0.734, 16.21], [8.286, 1.295, 24.393], [10.037, 9.13, 23.29], [2.789, 5.759, 16.881], [3.035, 5.247, 24.766], [10.041, 10.503, 24.758], [6.527, 9.466, 21.202], [10.133, 2.894, 19.372], [3.037, 9.128, 23.29], [3.152, 6.521, 20.967], [2.92, 1.313, 20.939], [2.888, 6.04, 13.964], [6.535, 2.443, 24.82], [6.536, 3.882, 23.293], [6.54, 9.128, 23.291], [3.031, 7.689, 24.82], [8.288, 10.54, 22.81], [1.283, 6.543, 24.396], [8.149, 10.773, 20.622], [3.085, 4.089, 21.152], [3.038, 3.881, 23.29], [4.784, 6.542, 24.398], [8.168, 1.932, 19.023], [10.035, 2.443, 24.82], [8.288, 5.288, 22.811], [11.676, 10.727, 20.578], [3.057, 3.038, 17.509], [5.353, 6.184, 11.149], [7.419, 6.992, 17.187], [10.095, 6.581, 20.942], [2.961, 9.068, 17.759], [8.888, 6.842, 16.151], [6.212, 2.269, 18.734], [1.306, 1.593, 18.873], [10.605, 5.92, 15.692], [1.626, 7.902, 15.626], [1.318, 4.135, 19.326], [8.149, 2.261, 15.671], [8.918, 4.479, 18.831], [4.577, 10.357, 17.356], [5.101, 6.793, 19.373], [11.673, 9.05, 16.964], [4.362, 1.197, 18.922], [4.522, 9.87, 12.87], [4.432, 4.03, 12.652], [8.463, 3.455, 16.799], [1.893, 5.603, 15.464], [10.213, 0.408, 12.951], [5.651, 6.007, 13.919], [4.411, 5.707, 12.823], [5.253, 9.681, 14.367], [11.232, 9.55, 18.974], [8.38, 7.812, 14.574], [10.238, 2.939, 17.194], [8.188, 9.476, 19.09], [3.238, 0.427, 13.081], [6.794, 3.671, 17.56]]}, "run_times": ["melt and quench of 2 cells with the learned potential PET-MAD, 64 runs (174 atoms): 3,138 to 5,772 s each on 4 vCPUs (AMD EPYC, Intel Xeon).", "r²SCAN relaxation, 128 runs (174 atoms): 139 to 947 s each on 16 vCPUs (AMD EPYC, Intel Xeon).", "HSE06 single point, 4 runs (174 atoms): 534 to 1,585 s each on 16 vCPUs (AMD EPYC, Intel Xeon)."]}